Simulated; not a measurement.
{"formula": "Cd2ZnS3", "space_group": "Imm2", "property": "point defect", "of": {"defect": "N on S's site", "site": ["S", "2b", 0, 0.5, 0.7219]}, "method": {"name": "HSE06 supercell at one k-point, with the atoms held where r²SCAN left them after a search in PBEsol, and corrected for its size", "program": "VASP 6.6.1, with our DFT code for the band gap and the permittivities, and pydefect 0.10.1 for the correction", "known_error": "Only two deep acceptors' levels were checked, which were 0.06 and 0.13 eV deeper than measured; it binds localised holes less deeply than our study in r²SCAN, by up to 2 eV in the widest gaps."}, "notes": ["VASP then ran HSE06 on six of the defect's structures and on the perfect cell, with the atoms held. Those are the states that were stable in r²SCAN or might become so, and the hybrid hasn't tested any other charge. The valence-band top is the perfect cell's highest level, moved by r²SCAN's step from its k-point to the true top, and the gap of 2.4 eV is HSE06's by our DFT code.", "Only the nearest neighbours are listed, so longer bonds may be left out.", "The remaining notes are on the crystal's structure and ground state.", "The gap in r²SCAN is typically 20 to 30% too narrow, by our tests."], "caution": "Some of these results are doubtful; see the notes after them.", "structure": {"cell": {"a": 4.013, "b": 12.119, "c": 5.743}, "sites": [["Cd", "4d", 0, 0.3368, 0], ["Zn", "2a", 0, 0, 0.0013], ["S", "2b", 0, 0.5, 0.7219], ["S", "4d", 0, 0.1578, 0.7689]], "relaxed_in": "r²SCAN", "starting_structure": "a calculated one from the Alexandria database"}, "values": {"host_band_gap_eV": 2.37, "stable_charges": null, "transition_levels": [{"charges": "+2/-1", "above_valence_band_eV": null, "below_conduction_band_eV": null}]}, "ground_state": {"method": "r²SCAN", "program": "our DFT code", "energy_above_hull_meV_per_atom": 12, "magnetic_order": "none"}, "notes_on_the_results": {"notes": ["Charges from +3 to −1 were calculated, in a supercell of 48 atoms whose images lie 9.9 Å apart. There, at one mean-value k-point, away from Γ, VASP relaxed 20 defect structures with PBEsol, and then, with r²SCAN, the best at each charge that the defect held. A relaxation stops, often at its first step in the second functional, once it is predicted to gain under 4 meV more in the first or 8 meV in the second, and that gain is counted. One that runs out of steps may have up to 50 meV left. The size correction (after Kumagai and Oba) uses a static permittivity of 8.9 to 9.2 by axis. Of two sites it is on the one that is lowest at a charge of −1, by 0.01 eV in PBEsol. Its other charges were started only there, and on another site its levels may differ.", "The study in r²SCAN has these doubts. The closed shell at a charge of +1 came out unstable beside a stable open one, from whose structure it wasn't started. So a lower form or spin of it may have been missed, and its energy and levels aren't settled. The hybrid ran only on its structures, so a level beside a charge of +1 isn't settled here either.", "As the Fermi level rises through the gap, the defect's charge seems to go from +2 to −1. (+2/−1) isn't settled, and came out 0.44 eV above the valence-band top and 1.92 eV below the conduction-band bottom. It takes more than one electron at once (negative U), and there the charge +1 lies 0.12 eV higher and 0 lies 0.08 eV higher.", "Counting from the valence-band top, the study from r²SCAN's energies, in the same gap, has (+2/0) at 0.28 eV; (0/−1) at 0.46 eV. That study's energy at a charge of 0 isn't plain r²SCAN's, whose self-interaction tends to spread a carrier. The trapped hole's energy is taken from its orbital, as calculated in the same structure without that carrier. Not all of that study's levels are settled.", "At a charge of −1, it has 2 Zn at 1.96 Å and 2 Cd at 2.19 Å, where S had 2 Zn at 2.37 Å and 2 Cd at 2.54 Å. At a charge of +2, with one unpaired electron and 74% of the atoms' spin on one N, it has 1 S at 1.67 Å, 1 Zn at 1.94 Å and 1 Cd at 2.31 Å, where S had 2 Zn at 2.37 Å and 2 Cd at 2.54 Å (of which 1 Cd is now 4.59 Å away and 1 Zn is now 3.99 Å away), and lies 1.8 Å off the site.", "At a charge of +3, HSE06 leaves a force of 0.8 eV/Å, net of any in the perfect cell, on an atom of a localised state that misses being stable by 0.24 eV, so that state might gain up to some tenths of an eV by relaxing. With self-interaction taken out, the study in r²SCAN traps a hole 0.46 eV from the valence-band top, at a charge of 0. Methods can differ by half an eV or more on such a carrier, even on one structure."]}, "run_times": {"this_property": ["Our DFT code, r²SCAN single point (6 atoms, 64 k-points): 4 s on 4 vCPUs (Intel Xeon 6975P-C).", "Our DFT code, HSE06 single point (6 atoms, 72 k-points): 13 s on 16 vCPUs (AMD EPYC).", "Our DFT code, r²SCAN single point with band energies (6 atoms, 135 k-points, bands at 4 k-points): 7 s on 4 vCPUs (Intel Xeon 6975P-C).", "Our DFT code, r²SCAN DFPT Γ-point phonons, permittivity and Born charges with their ground state (6 atoms, 120 k-points, 540-point k-mesh for the density and further k-points of its own for the field's response): 2.2 min on 4 vCPUs (Intel Xeon 6975P-C).", "pydefect, finite-size charge corrections, 34 runs: 1 to 5 s each on 4 vCPUs, summing to 86 s.", "Its runs, timed or not, include those on the perfect crystal, and the semilocal search for the defect's structures."]}}